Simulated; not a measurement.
{"reaction": "[La(H₂O)₉]³⁺ + HO₂⁻ ⇌ [La(HO₂)(H₂O)₇]²⁺ + 2 H₂O", "what": "Binding of HO₂⁻, to give La(III) with 1 × peroxide, at a net charge of +2", "ligand": {"name": "peroxide", "as_a_neutral_molecule": "H₂O₂", "SMILES_without_its_movable_protons,_and_with_its_donors_numbered": "[O-:1][O-:2]"}, "about": "An equilibrium in water at 25 °C and infinite dilution, of the sort that decides what wet etches, cleans and polishes dissolve and keep in solution. A complex here has one central atom, and is given in its lowest form found, with whatever number of bound waters that has. Ions and ligands are crossed to fill series, so many of these species would really precipitate, polymerise or react further, or form too slowly to be seen, and none of that is considered.", "series": ["Binding of HO₂⁻, to give M(III) with 1 × peroxide, at a net charge of +2", "Binding of L, with a charge of −1, to give La(III) with 1 × L, at a net charge of +2", "Binding of HO₂⁻, to give La(III) with n × peroxide, at a net charge of +3 − n"], "method": {"solvent": "There are two models of the water, both inside a continuum. The fuller one gives each solute 12 explicit outer waters, beyond any that are bound to its centre. The other has no outer waters. The continuum has no hydrogen bonds, and hydrates small or highly charged ions too weakly, so without outer waters a reaction that neutralises charge is often too favourable by many powers of ten.", "structures": "The learned potential OrbMol-v2, with a cheap continuum and corrections from DFT, searched the number of bound waters, the donors, the protons' places, the shape and the conformation. The lowest forms were then relaxed in B3LYP-D4 by PySCF, in C-PCM water with SMD's radii, with def2-SVP on H to F, def2-TZVP on heavier atoms (less the main groups' f functions), and diffuse functions on N, chalcogens and halogens. They were ranked by their free energy in ωB97M-V, the main method, less 8 kJ/mol for each bound water, which is our estimate of its gain from outer waters. The lowest was given outer waters, as were any close second and any likely form with one or two more bound waters, which may last only among outer ones. The lowest of those was then taken, by that method and the potential's vibrations, or by DFT's own where those were in doubt. It's used in every method. The model with no outer waters uses the form from which that cluster was begun, which needn't be its own lowest. Except under its clusters, a species is described below as it is with no outer waters.", "outer_waters": "The learned potential searched about 250 arrangements of the outer waters on that form, and B3LYP-D4 relaxed the whole of the likeliest cluster in which the solute keeps its protons and ligands. Its vibrations are from one-sided differences of DFT's forces, less the potential's estimate of their anharmonic error. A solute X has the chemical potential of X(H₂O)₁₂, less that of (H₂O)₁₂ at a twelfth of the liquid's concentration. One minimum so stands for the liquid's many arrangements. Bound waters may come off as it relaxes, which leaves more than 12 outer ones, and those further ones are subtracted at water's own chemical potential. The solute's conformation isn't searched again among the waters, so it may keep an inner hydrogen bond that they would really open. A free ligand, or an ion with only water's ligands, usually has the mean of two or three independent searches. Any CCSD(T) value with outer waters is ωB97M-V's, plus what CCSD(T) changes in the reaction without them, in which each proton is for this counted as H₃O⁺ less H₂O. There is none if a species has another form among the waters.", "free_energies": "All methods share the terms for nuclear motion: a rigid rotor with B3LYP-D4's unscaled harmonic vibrations, from differences of its forces, with Grimme's free-rotor entropy for modes under about 100 cm⁻¹. Small imaginary wavenumbers, which waters' nearly free turns often give, count as real. The terms include the spin's multiplicity and the symmetry number, which for a complex and its clusters is that of its donors on the nearest ideal polyhedron, halved if it's chiral and its ligand isn't. A linear complex has the whole molecule's, if that is larger. Other forms, conformers and orbital degeneracy aren't counted. Solutes are at 1 mol/L, and water is the pure liquid.", "stand_ins": "So it searched again, with a closed-shell element standing in for the centre, for the forms and outer waters of [La(H₂O)₉]³⁺, and for the forms and outer waters of [La(HO₂)(H₂O)₇]²⁺. DFT relaxed both results with the real element, and the second was taken if it was clearly lower or a new form.", "energies": "Final energies are single points by PySCF, in the def2-TZVPD basis with density fitting, in SMD's continuum of water at 25 °C, with SMD18's radii for Br and I and at least 2 Å for each metal. Elements past Kr have def2's scalar-relativistic core potentials, and there is no other relativity, no spin–orbit coupling and no counterpoise correction. The second continuum is C-PCM, with 1.2 times the van der Waals radii (1.32 Å for H, and at least 2.4 Å for metals) and no surface tensions. The values in a vacuum are on the same structures. There most ions with two or more negative charges don't bind their last electrons, which only the basis holds in.", "water": "With outer waters, a water molecule's chemical potential is the step from (H₂O)₁₂ to (H₂O)₁₃, by the means of about 16 searches of each. Without them, it's that of one molecule in the continuum, at 55.34 mol/L.", "properties": "Charges, spins and Wiberg's bond orders are of ωB97M-V's orbitals in SMD, in intrinsic atomic orbitals that are built on the free atoms' Hartree–Fock orbitals. The frontier levels are that calculation's too, where the lowest empty one is often a diffuse state, and the dipole is about the centre of mass.", "tests": "Of 464 species that were searched again with twice the starts, 13 came out over 14 kJ/mol lower with outer waters, which is 2.5 powers of ten in a constant, and 13 as much higher. The largest fall was 25 kJ/mol. Of 925 searches of outer waters on ions that had several, 1 ended over 25 kJ/mol above their middle one, or the lower of two. Such a stray is left out, but wouldn't be noticed in a complex with a ligand, which nearly always has only one. In 189 reactions with no outer waters, ωB97M-V/def2-QZVPPD was 2.9 kJ/mol from the main method on average (4.2% of their free energies' mean size). In 189 reactions with no outer waters, ωB97M-V by Psi4 was 0.9 kJ/mol from the main method on average (1.3% of their free energies' mean size).", "runs": "The runs below include those on rival forms, whose warnings needn't apply to the forms that are used."}, "results": [{"model": "with 12 outer waters", "equation": "[La(H₂O)₉]³⁺ + HO₂⁻ ⇌ [La(HO₂)(H₂O)₇]²⁺ + 2 H₂O", "known_error": "Against 553 binding constants that were measured, or follow from measured constants, ωB97M-V's values with 12 outer waters were 2.5 powers of ten off on average (50% of their mean size), with a mean error of +1.8. The other methods' average misses were: PBE0-D3(BJ) 3.3, r²SCAN-D4 2.9, CCSD(T) 2.5 (on 131). Between like-charged cases that differ only in the ion or the ligand, the 2741 changes were off by 67% of their measured mean size, and 92% of the 1754 of a power of ten or more had the right sign. Within one oxidation state, the 2708 changes were off by 67% of their measured mean size, and 92% of the 1736 of a power of ten or more had the right sign. The check of ωB97M-V, whose marks were 2 powers of ten, 50% and 85%, was missed. For the 172 with a ligand that we class, like this one, as binding by two donors, the mean error was +2.3, with a standard deviation of 1.8. For the 51 with this case's charges, the mean error was +0.3, with a standard deviation of 2.1. For the 10 with this ion, the mean error was +0.7, with a standard deviation of 3.6. Too few have this ligand to give an error for those.", "scatter": "Independent searches of one solute's outer waters scatter by about 6 kJ/mol, which here is a standard deviation of about 1.4 in the value.", "log₁₀ K of binding": {"ωB97M-V": 3.8, "PBE0-D3(BJ)": 4.3, "r²SCAN-D4": 3.8}, "agreement": "The 3 methods agree in sign, and span 0.5, or 13% of ωB97M-V's value. They share the structures and the model of the water, whose errors aren't in that spread."}, {"model": "with no outer waters", "equation": "[La(H₂O)₉]³⁺ + HO₂⁻ ⇌ [La(HO₂)(H₂O)₇]²⁺ + 2 H₂O", "known_error": "Against 553 binding constants that were measured, or follow from measured constants, ωB97M-V's values with no outer waters were 9.3 powers of ten off on average (185% of their mean size), with a mean error of +9.3. The other methods' average misses were: PBE0-D3(BJ) 10.0, r²SCAN-D4 10.1, LC-ωPBE-D3(BJ) 10.4, CCSD(T) 9.1 (on 188). Between like-charged cases that differ only in the ion or the ligand, the 2741 changes were off by 121% of their measured mean size, and 93% of the 1754 of a power of ten or more had the right sign. Within one oxidation state, the 2708 changes were off by 120% of their measured mean size, and 93% of the 1736 of a power of ten or more had the right sign. The check of ωB97M-V, whose marks were 2 powers of ten, 50% and 85%, was missed. For the 172 with a ligand that we class, like this one, as binding by two donors, the mean error was +9.8, with a standard deviation of 4.6. For the 51 with this case's charges, the mean error was +10.5, with a standard deviation of 5.4. For the 10 with this ion, the mean error was +6.9, with a standard deviation of 5.5. Too few have this ligand to give an error for those.", "log₁₀ K of binding": {"ωB97M-V": 10.6, "PBE0-D3(BJ)": 11.3, "r²SCAN-D4": 11.6, "LC-ωPBE-D3(BJ)": 10.7}, "agreement": "The 4 methods agree in sign, and span 1.0, or 9% of ωB97M-V's value. They share the structures and the model of the water, whose errors aren't in that spread.", "in_another_continuum": {"ωB97M-V in C-PCM": 18.9}}], "free_energy's_parts_kJ_per_mol": {"ωB97M-V energy in a vacuum": -1200.4, "ωB97M-V SMD solvation": 1151.8, "B3LYP-D4 nuclear motion, with spin and symmetry": -11.9, "total with no outer waters": -60.5, "ωB97M-V change to the model with outer waters": 38.6, "total with 12 outer waters": -21.9}, "species": [{"species": "[La(H₂O)₉]³⁺", "spin": "singlet", "coordination_number": 9, "shape": "tricapped trigonal prismatic", "bonds_to_the_centre": [{"donor": "H₂O", "B3LYP-D4_lengths_Å": [2.641, 2.646, 2.65, 2.651, 2.655, 2.655, 2.656, 2.662, 2.664], "ωB97M-V_bond_orders": [0.26, 0.25, 0.25, 0.25, 0.25, 0.25, 0.24, 0.24, 0.24]}], "ωB97M-V_charges_e": {"La": 1.75, "H₂O, on average": 0.14}, "most_positive_proton": {"on": "O", "ωB97M-V_charge_e": 0.426, "B3LYP-D4_bond_length_Å": 0.97}, "ωB97M-V_levels_eV": {"highest filled": -12.187, "lowest empty": 0.184}, "ωB97M-V_dipole_D": 1.79, "ωB97M-V_SMD_solvation_energy_kJ_per_mol": -1807.2, "B3LYP-D4_zero_point_energy_kJ_per_mol": 554.2, "symmetry_number": 6, "searched": {"relaxations by the learned potential": 528, "constitutions ranked by DFT": 21, "forms that DFT began to relax": 13}, "other_forms": [{"form": "[La(H₂O)₈]³⁺", "spin": "singlet", "shape": "square antiprismatic", "donors": {"H₂O": 8}, "free_energy_above_it_with_no_outer_waters_kJ_per_mol": {"ωB97M-V": 7.3, "PBE0-D3(BJ)": 3.0, "r²SCAN-D4": 10.3, "LC-ωPBE-D3(BJ)": 1.9}}, {"form": "[La(H₂O)₁₀]³⁺", "spin": "singlet", "shape": "bicapped square antiprismatic", "donors": {"H₂O": 10}, "free_energy_above_it_with_no_outer_waters_kJ_per_mol": {"ωB97M-V": 26.3, "PBE0-D3(BJ)": 30.6, "r²SCAN-D4": 25.0, "LC-ωPBE-D3(BJ)": 33.5}}], "forms_compared_with_outer_waters": {"about": "Each is from its own search, and as DFT left it. Their free energies are by ωB97M-V and the learned potential's vibrations, and are unsure by about 10 kJ/mol. ", "forms": [{"form": "[La(H₂O)₉]³⁺", "spin": "singlet", "shape": "capped square antiprismatic", "donors": {"H₂O": 9}, "free_energy_kJ_per_mol": 0}, {"form": "[La(H₂O)₈]³⁺", "spin": "singlet", "shape": "dodecahedral", "donors": {"H₂O": 8}, "free_energy_kJ_per_mol": 6}]}, "its_clusters_with_outer_waters": [{"hydrogen_bonds_given_to_the_outer_waters": 17, "hydrogen_bonds_taken_from_them": 7, "ωB97M-V_charge_on_them_e": 0.63, "B3LYP-D4_bonds_to_the_centre_Å": {"H₂O": [2.608, 2.65, 2.668, 2.682, 2.689, 2.706, 2.726, 2.734, 2.77]}, "ωB97M-V_chemical_potential_less_that_with_no_outer_waters_kJ_per_mol": 7.0}, {"hydrogen_bonds_given_to_the_outer_waters": 17, "hydrogen_bonds_taken_from_them": 4, "ωB97M-V_charge_on_them_e": 0.75, "B3LYP-D4_bonds_to_the_centre_Å": {"H₂O": [2.608, 2.616, 2.645, 2.663, 2.668, 2.675, 2.704, 2.715, 2.719]}, "ωB97M-V_chemical_potential_less_that_with_no_outer_waters_kJ_per_mol": -7.0}]}, {"species": "HO₂⁻", "spin": "singlet", "the_ligands'_movable_protons_are_on": {"O": 1}, "most_positive_proton": {"on": "O", "ωB97M-V_charge_e": 0.394, "B3LYP-D4_bond_length_Å": 0.971}, "ωB97M-V_most_negative_donor's_charge_e": -0.85, "ωB97M-V_levels_eV": {"highest filled": -8.121, "lowest empty": 1.699}, "ωB97M-V_dipole_D": 3.72, "ωB97M-V_SMD_solvation_energy_kJ_per_mol": -365.7, "B3LYP-D4_zero_point_energy_kJ_per_mol": 34.9, "symmetry_number": 1, "searched": {"relaxations by the learned potential": 88, "constitutions ranked by DFT": 1, "forms that DFT began to relax": 3}, "its_clusters_with_outer_waters": [{"hydrogen_bonds_given_to_the_outer_waters": 1, "hydrogen_bonds_taken_from_them": 5, "ωB97M-V_charge_on_them_e": -0.4, "ωB97M-V_chemical_potential_less_that_with_no_outer_waters_kJ_per_mol": -34.4}, {"hydrogen_bonds_given_to_the_outer_waters": 1, "hydrogen_bonds_taken_from_them": 5, "ωB97M-V_charge_on_them_e": -0.4, "ωB97M-V_chemical_potential_less_that_with_no_outer_waters_kJ_per_mol": -32.3}, {"hydrogen_bonds_given_to_the_outer_waters": 1, "hydrogen_bonds_taken_from_them": 4, "ωB97M-V_charge_on_them_e": -0.36, "ωB97M-V_chemical_potential_less_that_with_no_outer_waters_kJ_per_mol": -36.6}]}, {"species": "[La(HO₂)(H₂O)₇]²⁺", "spin": "singlet", "coordination_number": 9, "shape": "distorted capped square antiprismatic", "bonds_to_the_centre": [{"donor": "O of HO₂", "B3LYP-D4_lengths_Å": [2.424], "ωB97M-V_bond_orders": [0.45]}, {"donor": "OH of HO₂", "B3LYP-D4_lengths_Å": [2.645], "ωB97M-V_bond_orders": [0.21]}, {"donor": "H₂O", "B3LYP-D4_lengths_Å": [2.656, 2.661, 2.666, 2.668, 2.672, 2.676, 2.691], "ωB97M-V_bond_orders": [0.25, 0.24, 0.24, 0.24, 0.23, 0.24, 0.23]}], "ωB97M-V_charges_e": {"La": 1.7, "HO₂": -0.63, "H₂O, on average": 0.13}, "the_ligands'_movable_protons_are_on": {"O, bound to the centre": 1}, "most_positive_proton": {"on": "O", "ωB97M-V_charge_e": 0.428, "B3LYP-D4_bond_length_Å": 0.97}, "ωB97M-V_levels_eV": {"highest filled": -9.506, "lowest empty": 0.287}, "ωB97M-V_dipole_D": 10.71, "ωB97M-V_SMD_solvation_energy_kJ_per_mol": -959.5, "B3LYP-D4_zero_point_energy_kJ_per_mol": 471.3, "symmetry_number": 1, "searched": {"relaxations by the learned potential": 792, "constitutions ranked by DFT": 94, "forms that DFT began to relax": 20}, "other_forms": [{"form": "[La(HO₂)(H₂O)₆]²⁺", "spin": "singlet", "shape": "dodecahedral", "donors": {"O of HO₂": 1, "OH of HO₂": 1, "H₂O": 6}, "the_ligands'_movable_protons_are_on": {"O, bound to the centre": 1}, "free_energy_above_it_with_no_outer_waters_kJ_per_mol": {"ωB97M-V": 0.8, "PBE0-D3(BJ)": -3.3, "r²SCAN-D4": 1.5, "LC-ωPBE-D3(BJ)": -4.2}}, {"form": "[La(HO₂)(H₂O)₅]²⁺", "spin": "singlet", "shape": "capped trigonal prismatic", "donors": {"O of HO₂": 1, "OH of HO₂": 1, "H₂O": 5}, "the_ligands'_movable_protons_are_on": {"O, bound to the centre": 1}, "free_energy_above_it_with_no_outer_waters_kJ_per_mol": {"ωB97M-V": 7.9, "PBE0-D3(BJ)": 0.3, "r²SCAN-D4": 10.8, "LC-ωPBE-D3(BJ)": -1.4}}], "B3LYP-D4_harmonic_wavenumbers_cm⁻¹": "68i 33 37 57 63 71 75 80 83 88 90 93 97 104 108 112 116 119 124 144 145 187 195 205 209 219 229 232 236 242 253 263 268 272 275 283 342 351 356 360 360 361 368 378 408 882 1253 1562 1563 1564 1568 1570 1570 1573 3726 3758 3759 3759 3760 3762 3763 3764 3836 3837 3838 3838 3841 3841 3843", "B3LYP-D4_atoms_Å": "La 0.000 0.000 0.000; O -0.916 -2.463 -0.299; O 0.451 -2.242 -0.805; O -2.430 0.402 0.993; O -1.570 -0.016 -2.157; O 2.520 -0.183 0.853; O 1.674 0.360 -2.037; O 0.020 -1.340 2.317; O -0.257 2.497 -0.913; O 0.401 1.761 1.995; H 1.183 1.582 2.542; H 1.467 1.113 -2.613; H -3.027 -0.363 0.990; H -1.333 -0.683 -2.821; H -0.493 -2.163 2.280; H -0.887 2.616 -1.641; H 3.159 -0.348 0.143; H 2.673 -0.887 1.503; H -1.455 -2.503 -1.108; H 1.735 -0.404 -2.632; H -2.945 1.125 0.599; H -0.328 1.869 2.625; H -0.330 -0.858 3.083; H -2.509 -0.172 -1.970; H -0.486 3.180 -0.263", "forms_compared_with_outer_waters": {"about": "Each is from its own search, and as DFT left it. Their free energies are by ωB97M-V and the learned potential's vibrations, and are unsure by about 10 kJ/mol. ", "forms": [{"form": "[La(HO₂)(H₂O)₇]²⁺", "spin": "singlet", "shape": "capped square antiprismatic", "donors": {"OH of HO₂": 1, "O of HO₂": 1, "H₂O": 7}, "the_ligands'_movable_protons_are_on": {"O, bound to the centre": 1}, "free_energy_kJ_per_mol": 0}, {"form": "[La(HO₂)(H₂O)₆]²⁺", "spin": "singlet", "shape": "dodecahedral", "donors": {"O of HO₂": 1, "OH of HO₂": 1, "H₂O": 6}, "the_ligands'_movable_protons_are_on": {"O, bound to the centre": 1}, "free_energy_kJ_per_mol": 21}]}, "its_clusters_with_outer_waters": [{"hydrogen_bonds_given_to_the_outer_waters": 11, "hydrogen_bonds_taken_from_them": 7, "ωB97M-V_charge_on_them_e": 0.35, "B3LYP-D4_bonds_to_the_centre_Å": {"O of HO₂": [2.524], "OH of HO₂": [2.663], "H₂O": [2.633, 2.64, 2.657, 2.66, 2.667, 2.676, 2.71]}, "ωB97M-V_chemical_potential_less_that_with_no_outer_waters_kJ_per_mol": -13.9}], "the_first_cluster's_B3LYP-D4_atoms_Å": "La 0.000 0.000 0.000; O -0.975 -2.335 -0.831; O 0.461 -2.225 -1.099; O -2.480 0.326 0.895; O -1.419 0.249 -2.295; O 2.543 -0.536 0.595; O 1.618 0.821 -1.909; O -0.231 -1.509 2.153; O -0.582 2.606 -0.180; O 0.764 1.419 2.116; H 1.264 0.907 2.769; H 1.527 1.780 -2.130; H -2.884 -0.572 0.975; H -0.872 -0.243 -2.948; H -0.746 -2.344 2.049; H -1.282 2.783 -0.863; H 3.060 -0.714 -0.205; H 2.592 -1.364 1.137; H -1.383 -2.311 -1.714; H 1.407 0.313 -2.716; H -3.100 0.839 0.323; H -0.070 1.684 2.571; H -0.513 -1.120 3.019; H -2.266 -0.255 -2.195; H -0.900 2.998 0.648; O -1.779 1.775 3.078; H -2.176 1.298 2.306; H -2.332 2.551 3.248; O 0.562 -1.190 -3.549; H 0.646 -1.811 -4.287; H 0.597 -1.726 -2.706; O -0.947 -0.381 4.534; H -1.667 -0.848 4.984; H -1.353 0.444 4.178; O -0.643 4.434 -3.918; H -0.787 5.393 -3.948; H -0.558 4.164 -4.846; O -3.498 -2.222 0.779; H -4.303 -2.461 1.261; H -2.820 -2.882 1.049; O 0.945 -4.361 0.359; H 1.176 -5.134 -0.175; H 0.851 -3.589 -0.280; O -3.838 -0.971 -1.798; H -3.720 -1.494 -0.978; H -4.182 -0.108 -1.483; O -4.218 1.641 -0.785; H -4.973 2.151 -0.456; H -3.693 2.252 -1.349; O -1.451 -3.940 1.668; H -0.645 -4.250 1.185; H -1.549 -4.526 2.433; O 2.263 -2.728 2.209; H 1.397 -2.292 2.384; H 2.005 -3.450 1.595; O -2.246 2.815 -2.298; H -1.909 1.912 -2.516; H -1.795 3.432 -2.916; O 1.301 3.535 -2.062; H 0.692 3.867 -2.757; H 0.721 3.406 -1.282"}], "run_times": ["a search by a learned potential (OrbMol-v2, with a cheap continuum), with single points by B3LYP-D4 in C-PCM water in PySCF, 4 runs (3 to 31 atoms): 18 to 616 s each on 8 vCPUs (AMD EPYC, Intel Xeon).", "relaxation of the likeliest forms by B3LYP-D4 in C-PCM water, in PySCF, 8 runs (25 to 31 atoms): 251 to 1,680 s each on 8 vCPUs (AMD EPYC, Intel Xeon).", "a search by a learned potential (OrbMol-v2, with a cheap continuum), with single points and forces by B3LYP-D4 in C-PCM water in PySCF, 3 runs (28 to 31 atoms): 472 to 967 s each on 8 vCPUs (AMD EPYC, Intel Xeon).", "a search by a learned potential (OrbMol-v2, with a cheap continuum and a closed-shell stand-in for the centre), with single points by B3LYP-D4 in C-PCM water in PySCF, 2 runs (28 to 31 atoms): 480 to 1,004 s each on 8 vCPUs (AMD EPYC).", "a search by a learned potential (OrbMol-v2, with a cheap continuum and a closed-shell stand-in for the centre), with single points and forces by B3LYP-D4 in C-PCM water in PySCF, 3 runs (28 to 31 atoms): 455 to 745 s each on 8 vCPUs (AMD EPYC, Intel Xeon).", "relaxation of the likeliest forms by B3LYP-D4 in C-PCM water, in PySCF, 2 runs (3 atoms): 17 to 31 s each on 4 vCPUs (AMD EPYC).", "vibrations by B3LYP-D4 in C-PCM water, in PySCF, 2 runs (3 atoms): 5 to 7 s each on 4 vCPUs (AMD EPYC).", "def2-TZVPD single points in PySCF, in four functionals in SMD water, and in ωB97M-V also in C-PCM and a vacuum, 12 runs (3 to 28 atoms): 11 to 1,219 s each on 4 vCPUs (AMD EPYC, Intel Xeon).", "def2-TZVPD single points in PySCF, with no result as it ran out of memory, 2 runs: 41 to 49 s each on 4 vCPUs (AMD EPYC, Intel Xeon).", "def2-TZVPD single points in PySCF, in four functionals in SMD water, and in ωB97M-V also in C-PCM and a vacuum, 2 runs (31 atoms): 718 to 773 s each on 8 vCPUs (AMD EPYC, Intel Xeon).", "vibrations by B3LYP-D4 in C-PCM water, in PySCF, 7 runs (19 to 31 atoms): 353 to 1,394 s each on 16 vCPUs (AMD EPYC, Intel Xeon).", "a search of outer waters by a learned potential (OrbMol-v2, with a cheap continuum), 9 runs (39 to 64 atoms): 526 to 1,423 s each on 32 vCPUs (AMD EPYC, Intel Xeon).", "relaxation with outer waters by B3LYP-D4 in C-PCM water, in PySCF, 15 runs (39 to 64 atoms): 289 to 1,622 s each on 16 vCPUs (AMD EPYC, Intel Xeon).", "a search of outer waters by a learned potential (OrbMol-v2, with a cheap continuum), with a closed-shell stand-in for the centre, 6 runs (58 to 64 atoms): 1,048 to 3,139 s each on 32 vCPUs (AMD EPYC, Intel Xeon).", "def2-TZVPD single points in PySCF, in three functionals in SMD water, 6 runs (58 to 64 atoms): 764 to 1,331 s each on 32 vCPUs (AMD EPYC, Intel Xeon).", "vibrations with outer waters by B3LYP-D4 in C-PCM water, in PySCF, 12 runs (39 to 64 atoms): 663 to 3,104 s each on 32 vCPUs (AMD EPYC, Intel Xeon).", "def2-TZVPD single points in PySCF, in three functionals in SMD water, 3 runs (39 atoms): 1,070 to 1,214 s each on 8 vCPUs (AMD EPYC).", "relaxation of the likeliest forms by B3LYP-D4 in C-PCM water, in PySCF, 2 runs (31 atoms): 194 to 1,014 s each on 16 vCPUs (Intel Xeon)."]}